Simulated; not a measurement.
{"formula": "Cd3BeTe4", "space_group": "P-43m", "property": "point defect", "of": {"defect": "Te on Cd's site"}, "method": {"name": "DD-RSH-CAM supercell at one k-point, with the atoms held where r²SCAN+rVV10 left them after a search in PBEsol, and corrected for its size", "program": "VASP 6.6.1, with our DFT code for the band gap and the permittivities, and pydefect 0.10.1 for the correction"}, "notes": ["Charges from +4 to −2 were calculated, in a supercell of 48 atoms whose images lie 10.9 Å apart. There, at one mean-value k-point, away from Γ, VASP relaxed 26 defect structures with PBEsol, and then, with r²SCAN+rVV10, the best at each charge that the defect held. A relaxation stops, often at its first step in the second functional, once it is predicted to gain under 4 meV more in the first or 8 meV in the second, and that gain is counted. One that runs out of steps may have up to 50 meV left. The size correction (after Kumagai and Oba) uses a static permittivity of 10.2.", "Only the nearest neighbours are listed, so longer bonds may be left out.", "The remaining notes are on the crystal's structure and ground state.", "The gap in r²SCAN+rVV10 is typically 20 to 30% too narrow, by our tests.", "With spin–orbit coupling a gap in r²SCAN+rVV10 is usually too narrow, so it needn't be nearer the real one than the gap without."], "structure": {"cell": {"a": 6.294}, "sites": [["Cd", "3c", 0, 0.5, 0.5], ["Be", "1a", 0, 0, 0], ["Te", "4e", 0.2278, 0.2278, 0.2278]], "relaxed_in": "r²SCAN+rVV10", "starting_structure": "a calculated one, made by putting other elements into a structure from the Materials Project or the Crystallography Open Database and relaxing it with the learned potential PET-OMat"}, "values": {"host_band_gap_eV": 2.45, "stable_charges": [2, 1, 0, -2], "further_charges_may_be_stable": true, "transition_levels": [{"charges": "+2/+1", "above_valence_band_eV": 0.36, "below_conduction_band_eV": 2.09}, {"charges": "+1/0", "above_valence_band_eV": 0.63, "below_conduction_band_eV": 1.82}, {"charges": "0/-2", "above_valence_band_eV": 1.61, "below_conduction_band_eV": 0.84}]}, "ground_state": {"method": "r²SCAN+rVV10", "program": "our DFT code", "energy_above_hull_meV_per_atom": 30, "magnetic_order": "none"}, "notes_on_the_results": {"notes": ["VASP then ran DD-RSH-CAM on five of the defect's structures and on the perfect cell, with the atoms held. Those are the states that were stable in r²SCAN or might become so, and the hybrid hasn't tested any other charge. The valence-band top is the perfect cell's highest level, moved by r²SCAN's step from its k-point to the true top, and the gap of 2.5 eV is DD-RSH-CAM's by our DFT code. These values leave out spin–orbit coupling, which narrows the ground state's gap by 0.26 eV. DD-RSH-CAM's share of exact exchange falls from 100% at short range to 14% at long range, which is the inverse of the crystal's electronic permittivity, and is half way between at 0.4 Å.", "As the Fermi level rises through the gap, the defect's charge goes from +2 to +1, then 0, then −2. (+2/+1) lies 0.36 eV above the valence-band top and 2.09 eV below the conduction-band bottom. (+1/0) lies 0.63 eV above the valence-band top and 1.82 eV below the conduction-band bottom. (0/−2) lies 1.61 eV above the valence-band top and 0.84 eV below the conduction-band bottom. It takes more than one electron at once, but there the charge −1 lies 0.10 eV higher, so near that a negative U isn't shown.", "Counting from the valence-band top, the study from r²SCAN+rVV10's energies, in HSE06's gap of 2.1 eV, has (+2/+1) at 0.23 eV; (+1/0) at 0.49 eV; (0/−2) at 1.34 eV. That puts (+2/+1) 1.87 eV, (+1/0) 1.61 eV and (0/−2) 0.76 eV below HSE06's conduction-band bottom.", "At a charge of +2, it has 4 Te at 2.95 to 3.00 Å, where Cd had 4 Te at 2.82 Å. At a charge of +1, with one unpaired electron and 77% of the atoms' spin on two Te, it has 4 Te at 2.86 to 3.31 Å, where Cd had 4 Te at 2.82 Å, and lies 0.5 Å off the site. At a charge of 0, it has 3 Te at 2.81 to 3.00 Å, where Cd had 4 Te at 2.82 Å (of which 1 Te is now 3.65 Å away), and lies 0.9 Å off the site. At a charge of −2, it has 2 Te at 2.82 to 3.33 Å and 2 Cd at 2.88 Å, where Cd had 4 Te at 2.82 Å (of which 2 Te are now 3.76 Å away), and lies 1.8 Å off the site, and one Te atom has moved 1.3 Å away from the defect's site, and two Te have formed a bond of 3.21 Å."], "on_the_method": {"known_error": "This sort of defect wasn't checked systematically, but donors' levels deeper than 0.1 eV were 0.4 eV from measured ones on average, and anion vacancies' 0.2 eV."}}, "run_times": {"this_property": ["Our DFT code, r²SCAN DFPT permittivity and Born charges with their ground state (8 atoms, 54 k-points, further k-points of its own for the field's response): 75 s on 4 vCPUs (Intel Xeon 6975P-C).", "Our DFT code, RPA@r²SCAN dielectric matrix at one q-point with its ground state (8 atoms, 4 k-points, 1,040 empty bands, 150 eV screening cutoff): 20 s on 16 vCPUs (AMD EPYC).", "Our DFT code, DD-RSH-CAM single point (8 atoms, 54 k-points): 24 s on 16 vCPUs (AMD EPYC).", "Our DFT code, DD-RSH-CAM's screened stand-in single point with band energies (8 atoms, 54 k-points, bands at 2 k-points): 56 s on 16 vCPUs (AMD EPYC).", "Our DFT code, r²SCAN single point, 2 runs (8 atoms): 6 s (54 k-points) and 12 s (256 k-points) on 4 vCPUs (AMD EPYC).", "Our DFT code, r²SCAN single point with band energies, 2 runs (8 atoms, 54 k-points): 6 s (bands at 8 k-points) and 7 s (bands at 19 k-points) on 4 vCPUs (AMD EPYC).", "Our DFT code, HSE06 single point with band energies (8 atoms, 54 k-points, bands at 2 k-points): 37 s on 16 vCPUs (AMD EPYC).", "Our DFT code, r²SCAN single point with band energies (8 atoms, 5×5×5 k-mesh, bands at 4 k-points): 9 s on 4 vCPUs (AMD EPYC).", "Our DFT code, r²SCAN DFPT Γ-point phonons, permittivity and Born charges with their ground state (8 atoms, 54 k-points, 6×6×6 k-mesh for the density and further k-points of its own for the field's response): 1.8 min on 4 vCPUs (AMD EPYC).", "pydefect, finite-size charge corrections, 29 runs: 2 to 4 s each on 4 vCPUs (AMD EPYC), summing to 74 s.", "Its runs, timed or not, include those on the perfect crystal, and the semilocal search for the defect's structures."]}}